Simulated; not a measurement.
{"formula": "Ba3Pd2P2", "space_group": "Immm", "property": "Bader charges", "method": {"name": "r²SCAN+rVV10, with Bader's analysis of the density", "program": "our DFT code", "known_error": "In our tests on over 100 crystals, our DFT code's and VASP's mean charges of an element differed by 0.01 e in the median, and by about 0.3 e at most, in perchlorates, where our DFT code's match a calculation with all the electrons."}, "notes": ["Sites are numbered by element in the order of the structure's list, and are given only where an element's atoms differ by 0.05 e or more.", "A Bader charge is not an oxidation state: in a salt it's usually smaller, and in an alloy it also counts how the atoms share the space.", "Our own script averages the atoms' charges, and gives any maximum of the density on a bond between two like atoms of a non-metal or metalloid to those atoms.", "Electrons between the atoms, as in an electride, count as an atom's unless the density has a maximum there."], "values": {"mean_charges_e": {"Ba": 1.24, "Pd": -0.6, "P": -1.27}, "charges_of_unlike_sites_e": {"Ba1": 1.32, "Ba2": 1.21}, "mean_basin_volumes_Å3": {"Ba": 27.9, "Pd": 24.2, "P": 29.6}}, "structure": {"cell": {"a": 4.475, "b": 4.631, "c": 18.489}, "sites": [["Ba", "2a", 0, 0, 0], ["Ba", "4j", 0.5, 0, 0.1853], ["Pd", "4i", 0, 0, 0.4221], ["P", "4j", 0.5, 0, 0.3691]], "relaxed_in": "r²SCAN+rVV10", "starting_structure": "a calculated one from the Alexandria database"}, "ground_state": {"method": "r²SCAN+rVV10", "program": "our DFT code", "energy_above_hull_meV_per_atom": 52, "magnetic_order": "none"}, "run_times": {"this_property": ["Our DFT code, r²SCAN+rVV10 single point with Bader charges (7 atoms, 512 k-points): 32 s on 4 vCPUs (AMD EPYC)."]}}